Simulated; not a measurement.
{"fragment": "HCOOH", "formula": "CH2O2", "covered_by": "PhEt*, 3 in the cell, or 1.7 a nm²", "abbreviations": {"PhEt": "ethylbenzene, C8H10"}, "face": "Mo(110)", "about": "Part of a network of reactions for the thermal atomic layer deposition of Mo on itself. The slab was cut from the crystal at rev-vdW-DF2's lattice (a = 3.149 Å), and is 6.7 Å thick, with its lowest 50% of atoms held. In rev-vdW-DF2's tests of this slab with Cl, CO and an adatom, a finer k-mesh than the energies' moved an energy of adsorption by up to 0.03 eV (1.5%), a wider cell (where the site was the same) by 0.02 eV (0.8%), and more held layers by 0.02 eV (0.9%), where the percentages are of those energies' mean size. ", "method": "Plane-wave PAW DFT in our DFT code. rev-vdW-DF2 made the structures and vibrations, from starts that learned potentials proposed, and r²SCAN+rVV10, optB88-vdW and RPBE are single points on those structures. optB88-vdW is close kin to rev-vdW-DF2, so their agreement shows little. RPBE has no dispersion, so it binds large fragments too weakly, to the slab and to each other. A star marks what is adsorbed. Energies are electronic, with no zero-point energy unless they say so. PET-MAD ran with D3 dispersion. The slab is Mo100, with its lowest 50 atoms held, in a cell of 1.75 nm² by 25 Å, with a dipole correction. Its k-mesh is 2×2 shifted for structures and 3×3 for energies, which are extrapolated from a Gaussian smearing of 0.2 eV. Each energy had a search for lower electronic states. rev-vdW-DF2's also tested for a magnet, and the other methods have spin only where it found one. In a bond or a structure the slab's atoms are marked (s) and the layer's (l), and z is from the slab's highest atom under the layer alone. Atoms count as bonded within 1.22 times the sum of their covalent radii plus 0.1 Å, and hollows of different stacking aren't told apart. Wavenumbers are with the slab held still, so by the reduced mass the stretch of a bond to one of its atoms is too low, by up to about half where that atom is much the lighter. The layer is held still too, so the stretch of a heavy atom's bond to one of its light atoms can be several times too low. The layer's copies are spectators, and whatever the equation names is added to them. Every structure has that same count, which stay whole on the slab but are arranged anew, and its energy is taken against the layer alone, as its own search arranged it, which needn't be the lowest way. What is added can squeeze the spectators into the rest of a small cell, which can cost more than on a wide face at this coverage. Only a metal atom that is added, bare or in a complex, may bond to spectators, and not if one of its ligands is their like. Any other bond to one counts as another species, and so as another step. Whether such a layer would form, or last at a process's temperature, isn't tested here.", "the_layer_alone_in_rev-vdW-DF2": {"copies_by_their_bonds": {"C to 1 Mo (×3); C to 2 Mo (×2); C to 3 Mo": 3}}, "known_errors": ["Against 9 binding energies of H, O and small molecules on Ru, Rh and Ir, derived from measurements, the mean absolute error was 0.33 eV (29% of the mean size) in rev-vdW-DF2, 0.49 (43%) in r²SCAN+rVV10, 0.33 (29%) in optB88-vdW and 0.29 (25%) in RPBE. In rev-vdW-DF2, all of them were too strong. RPBE's error is mostly that of NH₃ and two alkanes, which it binds too weakly or not at all. In rev-vdW-DF2, 7 differences between them of over 0.2 eV (0.61 on average) were 25% off, and 100% had the right sign. So rev-vdW-DF2 missed our pass mark (0.2 eV and 25%, with differences under 50% off and 85% right in sign). Trends between faces are barely tested. No measured case had a halogen, a precursor or a large ligand, or was on Mo or a compound.", "That check is of clean faces. Among spectators only two values were checked, water's binding among O on Ru and CO's barrier to burning among O on Rh (with 0.44 of a layer, against the measured 0.5), and the mean absolute error was 0.18 eV (20% of the mean size) in rev-vdW-DF2, 0.33 (37%) in r²SCAN+rVV10, 0.18 (21%) in optB88-vdW and 0.27 (30%) in RPBE. These are too few for a pass.", "A lower arrangement may exist. A fragment that is no step's reactant has seldom had such a start.", "Of 161 random states and tops on covered faces, a search twice as long from another seed found one lower by over 0.1 eV for 29 (18%), by 1.12 eV at most, and only a higher one for 25. It found one for 1 of the 2 that had none.", "In 14 random cases with no spin in the narrower cells, VASP's r²SCAN+rVV10 gave the saddles' heights over their two ends within 0.008 eV of this program's on average (1.0% of their mean size), and 0.04 eV at worst."], "search": "The learned potential PET-MAD relaxed 73 starts, and then 32 changes to the lowest. Some were set aside, as it broke up (1 start). Another learned potential relaxed the lowest again. DFT relaxed 4 of the proposed structures.", "reaction": "HCOOH(g) → HCOOH*", "its_energy_eV": {"covered": {"rev-vdW-DF2": -1.71, "r²SCAN+rVV10": -1.95, "optB88-vdW": -1.77, "RPBE": -0.43, "range": "1.52 eV, 104% of their mean size (0.24 eV without RPBE)", "signs": "agree"}, "clean": {"rev-vdW-DF2": -1.69, "r²SCAN+rVV10": -1.93, "optB88-vdW": -1.72, "RPBE": -0.67}}, "rise_from_the_clean_face_eV": {"rev-vdW-DF2": -0.02, "r²SCAN+rVV10": -0.02, "optB88-vdW": -0.04, "RPBE": 0.25, "range": "0.29 eV, of values near zero (0.02 eV without RPBE)", "signs": "differ, but only by RPBE's"}, "in_rev-vdW-DF2": {"bonded": "O to 2 Mo; C to 1 Mo; O to 1 Mo", "bonded_on_the_clean_face": "O to 2 Mo; C to 1 Mo; O to 1 Mo", "bonds_to_the_slab_Å": {"O1–Mo(s)": [2.17, 2.21], "C2–Mo(s)": [2.2], "O4–Mo(s)": [2.27]}, "own_bonds_Å": {"O1–C2": 1.41, "C2–H3": 1.11, "C2–O4": 1.49, "O4–H5": 0.98}, "bader_charge_e": -1.06, "bader_charges_e": {"O1": -1.1, "C2": 0.56, "H3": 0.01, "O4": -1.07, "H5": 0.54}, "work_function_eV": {"the_layer_alone": 3.58, "with_it": 3.5}, "wavenumbers_cm-1": "150 171 235 297 347 460 478 532 761 879 1085 1180 1258 2864 3478", "to_the_nearest_spectators_Å": ["O4–H(l) 2.54", "O1–H(l) 2.62", "O1–H(l) 2.69"], "structure_Å": "O1 0.00 0.00 1.54; C2 1.33 0.42 1.79; H3 1.34 1.02 2.72; O4 2.16 -0.78 2.05; H5 1.60 -1.46 2.50; Mo(s) -0.90 1.21 -0.08; Mo(s) 0.02 -1.34 -0.18; Mo(s) 1.91 1.29 -0.15; Mo(s) 2.78 -1.35 -0.05; H(l) 4.58 -1.36 2.57; H(l) -0.62 2.35 2.49; H(l) -1.02 -2.16 2.76"}, "notes": ["Some of the clean face's values are from a cell of another width."], "run_times": ["a search for a fragment's layers with the learned potential PET-MAD (226 atoms): 3,383 s on 16 vCPUs (AMD EPYC).", "anneals by molecular dynamics, and relaxations with a learned potential, and not DFT (154 atoms): 136 s on one shared H100.", "relaxations with a learned potential, and not DFT, 2 runs (154 to 159 atoms): 2 s each on one shared H100.", "rev-vdW-DF2 relaxation of a slab in our DFT code, 9 runs (154 to 159 atoms): 256 to 1,730 s each on 16 vCPUs (AMD EPYC, Intel Xeon).", "a run of our DFT code that needed more memory, 2 runs (154 to 159 atoms): 186 to 347 s each on 16 vCPUs (AMD EPYC).", "rev-vdW-DF2 single point on a slab in our DFT code, with a search for lower electronic states, 2 runs (154 to 159 atoms): 235 to 259 s each on 32 vCPUs (AMD EPYC).", "a search for a fragment's poses with the learned potential PET-MAD (105 atoms): 440 s on 16 vCPUs (AMD EPYC).", "a search for a fragment's poses among spectators with the learned potential PET-MAD (159 atoms): 808 s on 16 vCPUs (AMD EPYC).", "rev-vdW-DF2 single point on a slab in our DFT code, with a search for lower electronic states, 2 runs (154 atoms): 61 to 548 s each on 16 vCPUs (AMD EPYC).", "r²SCAN+rVV10 single point on a slab in our DFT code, with a search for lower electronic states, 2 runs (154 to 159 atoms): 332 to 707 s each on 16 vCPUs (AMD EPYC, Intel Xeon).", "optB88-vdW single point on a slab in our DFT code, with a search for lower electronic states, 2 runs (154 to 159 atoms): 117 to 291 s each on 16 vCPUs (AMD EPYC, Intel Xeon).", "RPBE single point on a slab in our DFT code, with a search for lower electronic states, 2 runs (154 to 159 atoms): 88 to 105 s each on 16 vCPUs (AMD EPYC).", "rev-vdW-DF2 force constants of an adsorbate by finite differences in our DFT code (159 atoms): 3,313 s on 16 vCPUs (Intel Xeon)."]}